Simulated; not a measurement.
{"formula": "BiSb7Te12", "space_group": "C2/m", "property": "point defect", "of": {"defect": "Bi on Sb's site", "site": ["Sb", "8j", 0.146, 0.375, 0.1919]}, "method": {"name": "DD-RSH-CAM supercell at one k-point, with the atoms held where r²SCAN+rVV10 left them after a search in PBEsol, and corrected for its size", "program": "VASP 6.6.1, with our DFT code for the band gap and the permittivities, and pydefect 0.10.1 for the correction", "known_error": "This sort of defect wasn't checked systematically, but donors' levels deeper than 0.1 eV were 0.4 eV from measured ones on average, and anion vacancies' 0.2 eV."}, "notes": ["Those differ slightly, which adds to the error of any difference between the runs, and can by itself fail a check.", "An electron that might trap itself beside it wasn't sought. Only the nearest neighbours are listed, so longer bonds may be left out.", "The remaining notes are on the crystal's structure and ground state.", "The ground state's band edges weren't searched for again with spin–orbit coupling, so its gap with that may be too wide. The ground state's two gaps alone don't show whether spin–orbit coupling has inverted the bands.", "Without spin–orbit coupling, the gap in r²SCAN+rVV10 of a compound of Pb, Bi or Po can be far wider than the real one, as it is in PbTe and Bi₂Te₃.", "With spin–orbit coupling a gap in r²SCAN+rVV10 is usually too narrow, unless the bands are inverted, so it needn't be nearer the real one than the gap without."], "structure": {"cell": {"a": 14.898, "b": 17.192, "c": 11.474, "beta": 115.62}, "sites": [["Bi", "4i", 0.1035, 0, 0.8066], ["Sb", "4i", 0.3949, 0, 0.1879], ["Sb", "8j", 0.1004, 0.2498, 0.8055], ["Sb", "8j", 0.146, 0.375, 0.1919], ["Sb", "8j", 0.1477, 0.1257, 0.1908], ["Te", "2a", 0, 0, 0], ["Te", "2b", 0, 0.5, 0], ["Te", "4g", 0, 0.2499, 0], ["Te", "4i", 0.2198, 0, 0.6411], ["Te", "4i", 0.2852, 0, 0.3531], ["Te", "8j", 0.0341, 0.3754, 0.3547], ["Te", "8j", 0.0393, 0.1284, 0.3591], ["Te", "8j", 0.215, 0.2503, 0.6455], ["Te", "8j", 0.2491, 0.3741, -0.0004]], "relaxed_in": "r²SCAN+rVV10", "starting_structure": "an ordered model of a disordered alloy, made by putting other elements into a structure from the Materials Project or the Crystallography Open Database and relaxing it with the learned potential PET-OMat"}, "values": {"host_band_gap_eV": 0.33, "stable_charges": [0], "transition_levels": []}, "ground_state": {"method": "r²SCAN+rVV10", "program": "our DFT code", "energy_above_hull_meV_per_atom": 0, "magnetic_order": "none"}, "notes_on_the_results": {"notes": ["Charges from +2 to −2 were calculated, in a supercell of 80 atoms whose images lie 13.7 Å apart. There, at one mean-value k-point, away from Γ, VASP relaxed 17 defect structures with PBEsol, and then, with r²SCAN+rVV10, the best at each charge that the defect held. A relaxation stops, often at its first step in the second functional, once it is predicted to gain under 4 meV more in the first or 8 meV in the second, and that gain is counted. One that runs out of steps may have up to 50 meV left. The size correction (after Kumagai and Oba) uses a static permittivity of 24 to over 200 by axis, from our DFT code's perturbation theory with r²SCAN. That functional gives this crystal a direct gap of only 0.34 eV, so the permittivity is a rough one, from a coarse k-mesh that avoids the points of high symmetry. Of three sites it is on the one that is lowest at a charge of 0, by 0.01 and 0.01 eV in PBEsol. Its other charges were started only there, and on another site its levels may differ. Of the four sites that Sb has, only three were calculated.", "VASP then ran DD-RSH-CAM on one of the defect's structures and on the perfect cell, with the atoms held. Those are the states that were stable in r²SCAN or might become so, and the hybrid hasn't tested any other charge. The valence-band top is the perfect cell's highest level, moved by r²SCAN's step from its k-point to the true top, and the gap of 0.3 eV is DD-RSH-CAM's by our DFT code. These values leave out spin–orbit coupling, which narrows the ground state's gap by 0.14 eV. DD-RSH-CAM's share of exact exchange falls from 100% at short range to 3% at long range, which is the inverse of the crystal's electronic permittivity, and is half way between at 0.4 Å.", "The defect is neutral at every Fermi level, with no level found in the gap. No positive state was found to be stable in the gap. No negative state was found to be stable in the gap.", "Counting from the valence-band top, the study from r²SCAN+rVV10's energies, in HSE06's gap of 0.5 eV, has no level in the gap.", "At a charge of 0, it has 6 Te at 3.06 to 3.23 Å, where Sb had 6 Te at 2.99 to 3.19 Å."]}, "run_times": {"this_property": ["Our DFT code, r²SCAN DFPT permittivity and Born charges with their ground state (40 atoms, 36 k-points, further k-points of its own for the field's response): 40 min on 16 vCPUs (AMD EPYC).", "Our DFT code, RPA@r²SCAN dielectric matrix at one q-point with its ground state (40 atoms, 1 k-point, 5,527 empty bands, 100 eV screening cutoff): 25 min on 16 vCPUs (AMD EPYC).", "Our DFT code, DD-RSH-CAM single point (40 atoms, 4 k-points): 5.2 min on 32 vCPUs (AMD EPYC).", "Our DFT code, DD-RSH-CAM's screened stand-in single point with band energies (40 atoms, 4 k-points, bands at 5 k-points): 15 min on 32 vCPUs (AMD EPYC).", "Our DFT code, r²SCAN single point (40 atoms, 8 k-points): 31 s on 4 vCPUs (Intel Xeon).", "Our DFT code, r²SCAN single point (40 atoms, 36 k-points): 30 s on 16 vCPUs (AMD EPYC).", "Our DFT code, r²SCAN single point with band energies, 4 runs (40 atoms, 3×3×3 k-mesh): from 37 s (bands at 30 k-points) to 77 s (bands at 59 k-points) on 16 vCPUs (AMD EPYC), summing to 3.2 min.", "Our DFT code, r²SCAN single point with band energies (40 atoms, 18 k-points, bands at 4 k-points): 75 s on 4 vCPUs (Intel Xeon 6975P-C).", "Our DFT code, HSE06 single point with band energies (40 atoms, 4 k-points, bands at 5 k-points): 10 min on 32 vCPUs (AMD EPYC).", "Our DFT code, r²SCAN DFPT permittivity and Born charges with their ground state (40 atoms, 9 k-points): 3.4 min on one H100 GPU.", "Our DFT code, r²SCAN DFPT Γ-point phonons with their ground state (40 atoms, 9 k-points): 11 s on one H100 GPU.", "pydefect, finite-size charge corrections, 12 runs: 3 to 4 s each on 4 vCPUs (AMD EPYC), summing to 41 s.", "Its runs, timed or not, include those on the perfect crystal, and the semilocal search for the defect's structures."]}}